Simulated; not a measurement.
{"formula": "Sr2PdSn2O8", "space_group": "C2/m", "property": "band gap", "method": {"name": "HSE06, without phonons or spin–orbit coupling, but for the values that name the coupling", "program": "dft", "known_error": "We have no test on such crystals, and in our tests on nine compounds of Pd, Pt or Ir without moments, none an oxide, fluoride or chloride, HSE06 missed the measured gap by 0.3 eV on average, either way."}, "notes": ["If this gap lies between the filled and the empty d levels of Pd, excitations within that shell can absorb light far below it.", "The change that spin–orbit coupling makes to the gap is from HSE06 made self-consistent with it.", "Coordinates of k are in the reciprocal axes of the conventional cell."], "structure": {"cell": {"a": 11.816, "b": 6.421, "c": 5.283, "beta": 109.82}, "sites": [["Sr", "4i", 0.2807, 0, 0.8412], ["Pd", "2a", 0, 0, 0], ["Sn", "4h", 0, 0.2597, 0.5], ["O", "4i", 0.0944, 0, 0.3967], ["O", "4i", 0.3891, 0, 0.5224], ["O", "8j", 0.1002, 0.2134, 0.8951]], "relaxed_in": "r²SCAN", "starting_structure": "a guess, made by putting other elements into another crystal's structure, and relaxing or resizing it with learned potentials"}, "values": {"band_gap_eV": 3.83, "gap_type": "indirect", "valence_top_at": "zone-boundary point k = (1, 0, −0.5)", "conduction_bottom_at": "zone-boundary point k = (0, 0, 0.5)", "least_direct_gap_eV": 3.86, "least_direct_gap_at": "zone-boundary point k = (0, 0, 0.5)", "band_gap_with_spin_orbit_eV": 3.83, "gap_type_with_spin_orbit": "indirect, but nearly direct", "least_direct_gap_with_spin_orbit_eV": 3.86}, "ground_state": {"method": "r²SCAN", "program": "dft", "energy_above_hull_meV_per_atom": 0, "band_gap_eV": 2.43, "band_gap_with_spin_orbit_eV": 2.43, "magnetic_order": "none"}, "run_times": {"this_property": ["HSE06 single point with band energies, 2 runs (13 atoms): 18 s (30 k-points, bands at 2 k-points) and 33 s (48 k-points, bands at 4 k-points) on 16 vCPUs (AMD EPYC).", "HSE06+SOC single point with band energies (13 atoms, 30 k-points, bands at 2 k-points): 1.8 min on 16 vCPUs (AMD EPYC).", "Together these used 42 vCPU-minutes."]}}